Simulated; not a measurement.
{"formula": "Zr4Co2N", "space_group": "Fd-3m", "property": "magnetic ground state among collinear orders", "method": {"name": "r²SCAN", "program": "dft", "known_error": "On metals of V to Ni other than oxides and halides in our tests, it told rightly whether a magnet has a net moment or is an antiferromagnet in 82 of 96, made strong magnets' net moments 14% too large on average, and gave moments to 13 of 22 that have no magnetic order. Its competing phases and elements may have used one too. Put on one zero, their energies agreed within 0.13 meV per atom in nine of ten, but about one magnetic run in fifty ended in another state."}, "notes": ["The moments are spins alone, and a site's is that within a sphere whose radius is about 0.4 of its atom's shortest bond.", "A label such as Zr2 counts that element's sites, in the structure's order.", "r²SCAN can give a metal moments that are too large, or that the real one lacks, and can choose the wrong order."], "caution": "Some of these results are doubtful; see the notes after them.", "values": {"magnetic_order": "antiferromagnetic", "kind_of_order_is_decided_in_this_method": true, "net_moment_μB_per_formula_unit": 0.0, "site_moments_μB": {"Zr2": [0.05, -0.05], "Co": [1.32, -1.32]}, "list_of_orders": [{"order": "the ground state's order (spins opposed in none of the Co–Co pairs at 2.98 Å and all at 4.39 Å)", "energy_meV_per_magnetic_atom": -41}, {"order": "spins opposed in none of the Co–Co pairs at 2.98 Å and half at 4.39 Å", "energy_meV_per_magnetic_atom": -25}, {"order": "spins opposed in none of the Co–Co pairs at 2.98 Å and 1/4 at 4.39 Å", "energy_meV_per_magnetic_atom": -14.8}, {"order": "spins opposed in 2/3 of the Co–Co pairs at 2.98 Å and 1/3 at 4.39 Å (1.0 μB on Co)", "energy_meV_per_magnetic_atom": -3.5}, {"order": "parallel spins (1.0 μB on Co)", "energy_meV_per_magnetic_atom": 0}]}, "structure": {"origin_choice": 2, "cell": {"a": 12.167}, "sites": [["Zr", "16c", 0, 0, 0], ["Zr", "48f", 0.4396, 0.125, 0.125], ["Co", "32e", 0.2096, 0.2096, 0.2096], ["N", "16d", 0.5, 0.5, 0.5]], "relaxed_in": "r²SCAN", "starting_structure": "a calculated one from the Materials Project"}, "ground_state": {"method": "r²SCAN", "program": "dft", "energy_above_hull_meV_per_atom": 55}, "notes_on_the_results": {"notes": ["By their coarse meshes of k-points, the list's energies can be several meV off.", "Spins are parallel out to 2.91 Å, and opposed in all of the Co–Co pairs at 4.41 Å and in all at 5.29 Å. The spins form (100) layers 1.0 to 2.1 Å apart, two up and two down.", "This is the lowest state found from 19 collinear starts. The list's distances and energies, per Co, are from rougher runs with fewer k-points, on the structure relaxed from parallel spins. With the two compared states relaxed and with the full k-points, this state lies 48 meV per Co below parallel spins. The list leaves out further states, from −3.5 up."]}}